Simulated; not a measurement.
{"formula": "SrCoWO6", "space_group": "C2", "property": "lattice thermal conductivity", "of": {"temperature_K": 300}, "method": {"name": "harmonic phonons by finite displacements in r²SCAN+U", "program": "Our DFT code for the forces and phonopy 4.13 for the interpolation, with our own scripts for the force constants and sums", "known_error": "In our tests of r²SCAN, 11 of 136 crystals with a measured structure had an imaginary mode, and in 7 crystals whose lowest mode was at 20i to 73i cm⁻¹, VASP's lay within 9 cm⁻¹ of it."}, "notes": ["Wavevectors q are in the reciprocal axes of the conventional cell.", "The values leave out spin–orbit coupling.", "The remaining notes are on the crystal's structure and ground state.", "The crystal's structure is within 0.1 Å of space group P312.", "In our tests on oxides, the gap in r²SCAN with a U missed measured ones by 0.5 eV on average, and was about as often too wide as too narrow.", "r²SCAN+U can choose the wrong magnetic order, or give one to a crystal that really has none.", "With a U, an order of the d orbitals can distort a crystal far more than it really does."], "caution": "Some of these results are doubtful; see the notes after them.", "values": {"conductivity_W_per_m_K": null}, "structure": {"cell": {"a": 5.07, "b": 8.701, "c": 5.371, "beta": 90.54}, "sites": [["Sr", "2a", 0, 0, 0], ["Co", "2b", 0, 0.6697, 0.5], ["W", "2b", 0, 0.3324, 0.5], ["O", "4c", 0.114, 0.5036, 0.6977], ["O", "4c", 0.1871, 0.8057, 0.6977], ["O", "4c", 0.1957, 0.1925, 0.7009]], "relaxed_in": "r²SCAN+U (U = 2.3 eV on Co and 3 eV on W)", "starting_structure": "a calculated one from the Alexandria database"}, "ground_state": {"method": "r²SCAN+U", "program": "our DFT code", "energy_above_hull_meV_per_atom": 130, "magnetic_order": "antiferromagnetic"}, "notes_on_the_results": {"notes": ["No conductivity was calculated, since the Boltzmann equation needs every phonon to be real.", "There are imaginary modes at 1 of the 6 wavevectors that were calculated. The lowest calculated mode is 24i cm⁻¹ at q = (1/2, 1/2, 1/2). It has 40% of its kinetic energy on W, 35% on Sr and 21% on O. O moves furthest. So the crystal would probably distort at 0 K, unless zero-point motion prevents it. Heat can make such a structure stable, which harmonic phonons can't show.", "Its d or f orbitals are ordered, and how its modes split depends on which of their states the search found.", "The remaining notes are on the crystal's structure and ground state.", "The crystal's relaxation began in space group P312 with 9 atoms in the primitive cell, and didn't keep that symmetry."]}, "run_times": {"this_property": ["Our DFT code, r²SCAN+U single point, 128 runs (spin-polarised): from 10 s (18 atoms, 108 k-points) to 2.4 min (36 atoms, 54 k-points) on 16 vCPUs, summing to 1.9 h.", "Our DFT code, PBEsol+U single point, 4 runs (18 atoms, spin-polarised): from 14 s (24 k-points, light settings) to 30 s (36 k-points) on 4 vCPUs (Intel Xeon), summing to 80 s.", "Our DFT code, PBEsol+U single point (18 atoms, 180 k-points, spin-polarised): 23 s on 16 vCPUs (Intel Xeon).", "Our DFT code, PBEsol+U search for the lowest filling of the orbitals, 2 runs (18 atoms, 12 k-points, spin-polarised, light settings): 12 to 69 s each on 4 vCPUs (Intel Xeon).", "Our DFT code, PBEsol+U relaxation (18 atoms, 36 k-points, spin-polarised, 8 steps): 26 s on 16 vCPUs (Intel Xeon).", "Our DFT code, PBEsol+U single point with band energies, 2 runs (18 atoms, 180 k-points, spin-polarised): 19 s (bands at 78 k-points) and 22 s (bands at 15 k-points) on 16 vCPUs.", "Our DFT code, PBEsol+U DFPT permittivity and Born charges with their ground state (18 atoms, 96 k-points, 384-point k-mesh for the field's response in a reduced basis, spin-polarised): 3.8 min on 16 vCPUs (AMD EPYC).", "phonopy, phonon spectrum and thermal properties from given force constants (9 atoms): 5 s on 4 vCPUs (AMD EPYC).", "phonopy, phonon density of states from given force constants (9 atoms): 3 s on 4 vCPUs (AMD EPYC).", "Together these used 32 vCPU-hours."]}}